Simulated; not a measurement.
{"formula": "C7H10O5", "space_group": "P1", "property": "spin–orbit splittings at the band edges", "method": {"name": "r²SCAN with spin–orbit coupling", "program": "dft", "known_error": "In our tests on 11 semiconductors with no atom heavier than tellurium, r²SCAN's split-off energies were typically 5% under the measured ones (in Carrier and Wei, arXiv:cond-mat/0403409), while its gaps are usually too narrow, and its spin splittings have had only one test against measurement (Sakano et al., arXiv:1205.3005)."}, "notes": ["The bands, and so the gap, were made self-consistent with spin–orbit coupling, with no atom moved.", "Coordinates of k are in the reciprocal axes of the conventional cell.", "The remaining notes are on the crystal's structure and ground state.", "In a crystal of molecules, the gap in r²SCAN+rVV10 was typically 35 to 45% narrower than by G₀W₀ in our tests."], "structure": {"cell": {"a": 5.027, "b": 5.33, "c": 7.27, "alpha": 95.55, "beta": 104.21, "gamma": 103.14}, "sites": [["C", "1a", 0, 0, 0], ["C", "1a", 0.0713, 0.1144, 0.4538], ["C", "1a", 0.1739, 0.887, 0.5253], ["C", "1a", 0.6679, 0.556, 0.8632], ["C", "1a", 0.83, 0.9802, 0.2674], ["C", "1a", 0.8884, 0.7138, 0.2175], ["C", "1a", 0.9296, 0.7074, 0.0173], ["H", "1a", 0.0397, 0.7821, 0.6057], ["H", "1a", 0.1064, 0.626, 1.0059], ["H", "1a", 0.2282, 0.0881, 0.0607], ["H", "1a", 0.2357, 0.4388, 0.3688], ["H", "1a", 0.395, 0.9429, 0.6122], ["H", "1a", 0.5511, 0.4011, 0.5945], ["H", "1a", 0.6211, 0.9638, 0.2912], ["H", "1a", 0.7223, 0.5482, 0.2286], ["H", "1a", 0.9362, 0.0412, 0.8538], ["H", "1a", 0.9966, 0.2202, 0.5588], ["O", "1a", 0.1545, 0.7204, 0.3518], ["O", "1a", 0.3005, 0.2852, 0.4087], ["O", "1a", 0.4266, 0.5114, 0.8781], ["O", "1a", 0.7309, 0.4823, 0.7022], ["O", "1a", 0.8406, 0.1122, 0.1077]], "relaxed_in": "r²SCAN+rVV10", "starting_structure": "a measured one from the Crystallography Open Database"}, "values": {"r²SCAN_gap_without_the_coupling_eV": 5.33, "r²SCAN_gap_with_the_coupling_eV": 5.33, "valence_top_at": "zone-boundary point k = (0.5, 0, −0.5)", "conduction_bottom_at": "near k = (−0.47, 0.51, 0.22)", "valence_spin_splitting_meV": 0, "valence_spin_splitting_coefficient_α_eV_Å": "under 0.05", "conduction_spin_splitting_meV": 0}, "ground_state": {"method": "r²SCAN+rVV10", "program": "dft", "energy_above_hull_meV_per_atom": 228, "magnetic_order": "none"}, "notes_on_the_results": {"notes": ["Without the coupling, neither edge is a threefold level that lies clear of the other bands, so no split-off energy is given.", "Spins at the valence edge: the band's two branches lie within 1 meV of each other. Near the zone-boundary point k = (0.5, 0, −0.5) they have no splitting that is linear in k, or one with a coefficient under 0.05 eV Å.", "Spins at the conduction edge: the band's two branches lie within 1 meV of each other. The edge is a valley away from the k-points at which time reversal makes them meet, so it has no linear coefficient.", "The remaining notes are on the crystal's structure and ground state.", "Its volume ends 5% smaller than in the measured structure from which it began. The calculation leaves out thermal and zero-point expansion."]}, "run_times": {"this_property": ["r²SCAN single point (22 atoms, 60 k-points): 10 s on 4 vCPUs (AMD EPYC).", "r²SCAN single point (22 atoms, 252 k-points): 16 s on 16 vCPUs (AMD EPYC).", "r²SCAN single point with band energies, 3 runs (22 atoms, 60 k-points): from 5 s (bands at 15 k-points) to 8 s (bands at 106 k-points) on 16 vCPUs (AMD EPYC), summing to 21 s.", "r²SCAN+SOC single point with band energies (22 atoms, 60 k-points, with a search for the band edges over many further k-points): 29 s on 16 vCPUs (AMD EPYC).", "Together these used 18 vCPU-minutes."]}}